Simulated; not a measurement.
{"formula": "Ba2Pd4AgSb3", "space_group": "P-4m2", "property": "Mössbauer parameters", "of": {"nucleus": "121Sb"}, "method": {"name": "r²SCAN", "program": "dft", "known_error": "In our tests its isomer shifts missed 16 measured ones by 0.5 mm/s on average, and its quadrupole couplings missed 83 measured ones of various elements, three of them Sb's, by 10% in the median."}, "notes": ["The parameters are for atoms at rest. Velocities are for the γ ray of 37.13 keV. The coupling is eQVzz, for the ground level's tabulated quadrupole moment Q of −543 mb (Stone, IAEA, INDC(NDS)-0833, 2021). A site's number counts its element's sites in the structure's order.", "The isomer shift is against InSb, from the density at the nucleus by a straight line that is fitted to the measured shifts of 16 sites. In our tests that line put InSb itself at +0.47 mm/s, and not at zero. How well it ranks similar crystals hasn't been tested.", "Spin–orbit coupling is left out, which can move the gradients at and beside Sb. In our tests it moved some heavy elements' by next to nothing, and Bi's in Bi₂Se₃ by over half.", "Where the asymmetry is near 1, the signs and Vzz's axis say little."], "caution": "Some of these results are doubtful; see the notes after them.", "values": {"sites": {"Sb1": {"isomer_shift_mm_per_s": 0.84, "quadrupole_coupling_mm_per_s": 4.17, "Vzz_1e21_V_per_m2": -9.52, "asymmetry": 0, "Vzz_axis": "along c"}, "Sb2": {"isomer_shift_mm_per_s": 1.02, "quadrupole_coupling_mm_per_s": -0.96, "Vzz_1e21_V_per_m2": 2.2, "asymmetry": 0.89, "Vzz_axis": "along c (towards a neighbouring Pd)"}}, "mean_isomer_shift_mm_per_s": 0.96}, "structure": {"cell": {"a": 4.735, "c": 10.688}, "sites": [["Ba", "2g", 0, 0.5, 0.2516], ["Pd", "1a", 0, 0, 0], ["Pd", "1b", 0.5, 0.5, 0], ["Pd", "2g", 0, 0.5, 0.6256], ["Ag", "1c", 0.5, 0.5, 0.5], ["Sb", "1d", 0, 0, 0.5], ["Sb", "2g", 0, 0.5, 0.8763]], "relaxed_in": "r²SCAN", "starting_structure": "a calculated one from the Alexandria database"}, "ground_state": {"method": "r²SCAN", "program": "dft", "energy_above_hull_meV_per_atom": 0, "magnetic_order": "none"}, "notes_on_the_results": {"notes": ["At Sb2, a coarser mesh of k-points changes the quadrupole coupling by 0.06 mm/s.", "By Löwdin's projections, Sb1's valence shell holds 1.56 s and 3.63 p electrons, of which the p orbital along the axis of Vzz holds 1.23 electrons, and the two across it 1.20 each on average; Sb2's valence shell holds 1.54 s and 3.51 p electrons, of which the p orbital along the axis of Vzz holds 1.15 electrons, and the two across it 1.18 each on average. These counts move charge from anions to cations, so they compare only between sites with like neighbours, and to about 0.03 electron. In our tests an imbalance of under 0.2 electron followed the gradient poorly. In a few test crystals an s electron was worth about −19 mm/s of shift, and a p electron +1."]}, "run_times": {"this_property": ["r²SCAN single point with electric field gradients (10 atoms, 1,620 k-points): 36 s on 16 vCPUs (AMD EPYC).", "r²SCAN single point with electric field gradients (10 atoms, 768 k-points): 76 s on 4 vCPUs (AMD EPYC).", "r²SCAN single point (10 atoms, 384 k-points): 64 s on 4 vCPUs (AMD EPYC).", "Together these used 19 vCPU-minutes."]}}